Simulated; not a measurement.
{"material": "ZrC", "space_group": "Fm-3m (225)", "method": "Plane-wave PAW DFT in our DFT code, on a perfect, fully ordered crystal, which may really be disordered, or stable only at another pressure or temperature. The main method, r²SCAN, relaxed it at 0 K within its space group, and searched its primitive cell for a lower electronic or magnetic state. Its Fermi surface is in r²SCAN, PBEsol, LAK (the meta-GGA of Lebeda, Aschebrock and Kümmel), HSE06 and r²SCAN with spin–orbit coupling, all from that structure and any moments, with no further search. Spin–orbit coupling is left out unless it's named. The interpolated bands were cut into sheets at a row of energies, for a thermal mean at 295 K, and Chambers's formula was summed over the electrons' semiclassical orbits on them, without magnetic breakdown. Except in any section on phonons, the scattering isn't calculated. Every state is assumed to have either the same mean free path λ or the same relaxation time, whose size then cancels from the weak-field Hall coefficient.", "definitions": "The Hall tensor R is that of E = (R B) × J, and is negative for electrons. Its mean is a third of its trace. The Hall density is 1/|eR|, from that mean, and counts the carriers only for a single round pocket. ρλ is the resistivity times an equal path, and its mean is that of the mean conductivity. The Hall mobility is the size of the mean R over the mean resistivity, so in an anisotropic metal it mixes directions. It's left out where the anisotropy is extreme, or puts it above the mobility for every choice of axes. The ballistic conductance is per area of the named plane. x lies along a, y in the plane of a and b, and z at right angles to both.", "tests": "Our tests, as shares of a Hall tensor's largest component (or of 0.5e-10 m³/C, if that is more), for assumed scattering: in the main method, finer meshes and sheets moved about 4,000 metals' tensors at 0 K by a median 0.3%, about one in 100 by over 10%, and the worst by 56%. Our own sum over the triangles stands in for the orbits where the usual sheets failed, where ρλ differs over tenfold between directions, or where the tensors at 0 and 295 K lie very far apart. In PBEsol, VASP with BoltzTraP2 repeated 131 cells of up to 8 atoms within a median 2.5% for equal paths and 5% for equal times, though a tenth were over about 20% off, and the worst 73%. The finer settings moved the mean transverse magnetoresistance at 100 T nm by a median 0.3% of itself and up to 20%, where it's over 0.001%. HSE06's k-mesh is twice as coarse as the others', and neither it nor the phonons' meshes were tested.", "lab_check": "Our Hall coefficients missed their lab check, which was fixed beforehand for equal paths. In 15 nonmagnetic compounds at room temperature, two of them silicides and none an aluminide, the main method's differed from the measured ones by a median 59%, with one sign wrong, and 5 of 14 elements' signs were wrong too. For equal times the compounds' differed by 57%, with no sign wrong. With the phonons' own scattering they differed by 39%, with no sign wrong, in the 14 that gave a value. Most of the measurements are of films or were read off figures, and three doubtful ones were left out. Other studies of three of our worst misses, which we looked for only afterwards, differ from those used by up to tenfold and lie nearer to ours, so these figures may overstate our errors up to twofold.", "series": ["Crystals in Fm-3m with 1 C and 1 X in the primitive cell: Hall coefficients", "Crystals in Fm-3m with 1 Zr and 1 X in the primitive cell: Hall coefficients"], "doubts": ["Some of these results are doubtful; see the notes after them."], "with_the_phonons'_scattering": {"method": "The linearised Boltzmann equation was solved at 295 K, at each functional's own 0 K lattice and without spin–orbit coupling, with harmonic phonons and their couplings from density-functional perturbation theory. It leaves out thermal expansion, anharmonicity, defects and all other scattering. The mean free path is ρλ over the resistivity, averaged over three axes.", "by_method": {"r²SCAN": {"Hall_coefficient_1e-10_m3_C": 3.12, "resistivity_uohm_cm": 17.9, "mean_free_path_nm": 18.1, "Hall_mobility_cm2_V_s": 17.0, "cell_lengths_A": [4.712, 4.712, 4.712]}, "PBEsol": {"Hall_coefficient_1e-10_m3_C": 4.47, "resistivity_uohm_cm": 15.7, "mean_free_path_nm": 19.3, "Hall_mobility_cm2_V_s": 28.0, "cell_lengths_A": [4.669, 4.669, 4.669]}, "RPBE": {"Hall_coefficient_1e-10_m3_C": 3.56, "resistivity_uohm_cm": 18.9, "mean_free_path_nm": 16.6, "Hall_mobility_cm2_V_s": 19.0, "cell_lengths_A": [4.733, 4.733, 4.733]}}, "the_resistivity's_lab_check": "This method missed its lab check. At room temperature the main method differed from the measured phonon-limited resistivities of 10 compounds by a factor of 1.6 on average (7 too low). Studies of one compound can differ by 70%. It differed from 16 less certain values, most of which include defects' resistance, by a factor of 1.9 on average (15 too low)."}, "Hall_coefficient_at_295_K_for_assumed_scattering_1e-10_m3_C": {"r²SCAN": {"equal_mean_free_paths": -6.96, "equal_relaxation_times": -1.14}, "PBEsol": {"equal_mean_free_paths": -4.08, "equal_relaxation_times": -0.203}, "LAK": {"equal_mean_free_paths": -7.13, "equal_relaxation_times": -1.87}, "HSE06": {"equal_mean_free_paths": -6.96, "equal_relaxation_times": -2.82}, "r²SCAN with spin–orbit coupling": {"equal_mean_free_paths": -7.96, "equal_relaxation_times": -1.15}}, "its_mean_for_equal_paths": {"sign": "All 5 methods with a value have it negative, though they share that assumption.", "range_across_methods_1e-10_m3_C": 3.88, "as_percent_of_their_mean_size": 59.0}, "by_band_in_r²SCAN_for_equal_paths": {"about": "The bands near the Fermi level, upwards in energy, but for those with next to no part. Two that a screw axis sticks together on a face of the zone count as one.", "bands": [{"percent_of_the_conductivity": 7.4, "part_of_the_mean_Hall_coefficient_1e-10_m3_C": 2.19}, {"percent_of_the_conductivity": 15.4, "part_of_the_mean_Hall_coefficient_1e-10_m3_C": 3.5}, {"percent_of_the_conductivity": 18.3, "part_of_the_mean_Hall_coefficient_1e-10_m3_C": 4.21}, {"percent_of_the_conductivity": 58.9, "part_of_the_mean_Hall_coefficient_1e-10_m3_C": -16.9}]}, "magnetoresistance": {"about": "The rise of the resistivity in a field, in % and to no finer than 0.001, for equal paths. It depends only on the field times the path. A mean is over fields and currents along x, y and z. These values have no lab check.", "transverse_mean": {"r²SCAN": {"100 T nm": 1.8, "1000 T nm": 70.0}, "PBEsol": {"100 T nm": 1.9, "1000 T nm": 77.0}, "LAK": {"100 T nm": 1.6, "1000 T nm": 67.0}, "HSE06": {"100 T nm": 1.4, "1000 T nm": 65.0}, "r²SCAN with spin–orbit coupling": {"100 T nm": 1.6, "1000 T nm": 73.0}}, "longitudinal_mean": {"r²SCAN": {"100 T nm": 0.18, "1000 T nm": 3.1}, "PBEsol": {"100 T nm": 0.29, "1000 T nm": 4.2}, "LAK": {"100 T nm": 0.12, "1000 T nm": 2.3}, "HSE06": {"100 T nm": 0.1, "1000 T nm": 1.8}, "r²SCAN with spin–orbit coupling": {"100 T nm": 0.15, "1000 T nm": 2.8}}}, "Fermi_surface": {"r²SCAN": {"rho_lambda_1e-16_ohm_m2": 32.3, "mean_speed_1e5_m_s": 6.89, "ballistic_conductance_1e15_S_m2": {"(001)": 0.219, "(110)": 0.231, "(111)": 0.241}}, "PBEsol": {"rho_lambda_1e-16_ohm_m2": 30.8, "mean_speed_1e5_m_s": 6.39, "ballistic_conductance_1e15_S_m2": {"(001)": 0.231, "(110)": 0.242, "(111)": 0.25}}, "LAK": {"rho_lambda_1e-16_ohm_m2": 32.4, "mean_speed_1e5_m_s": 7.09, "ballistic_conductance_1e15_S_m2": {"(001)": 0.218, "(110)": 0.23, "(111)": 0.241}}, "HSE06": {"rho_lambda_1e-16_ohm_m2": 32.4, "mean_speed_1e5_m_s": 8.06, "ballistic_conductance_1e15_S_m2": {"(001)": 0.217, "(110)": 0.229, "(111)": 0.24}}, "r²SCAN with spin–orbit coupling": {"rho_lambda_1e-16_ohm_m2": 33.6, "mean_speed_1e5_m_s": 6.93, "ballistic_conductance_1e15_S_m2": {"(001)": 0.212, "(110)": 0.222, "(111)": 0.23}}}, "at_0_K": {"Hall_coefficient_1e-10_m3_C": {"r²SCAN": {"equal_mean_free_paths": -8.12, "equal_relaxation_times": -1.26}}, "largest_change_of_a_component_with_finer_meshes_and_sheets_in_r²SCAN": {"equal_mean_free_paths": {"1e-10_m3_C": 0.023, "percent_of_the_largest_component": 0.3}, "equal_relaxation_times": {"1e-10_m3_C": 0.004, "percent_of_the_largest_component": 0.3}}}, "copper_calculated_likewise": {"Hall_coefficient_at_295_K_1e-10_m3_C": {"with_the_phonons'_scattering": {"r²SCAN": -0.399, "PBEsol": -0.389, "RPBE": -0.477}, "equal_mean_free_paths": {"r²SCAN": -0.357, "PBEsol": -0.358, "LAK": -0.35, "HSE06": -0.375}, "equal_relaxation_times": {"r²SCAN": -0.452, "PBEsol": -0.453, "LAK": -0.444, "HSE06": -0.472}}, "transverse_magnetoresistance_at_100_T_nm_percent": {"r²SCAN": 0.027, "PBEsol": 0.027, "LAK": 0.027, "HSE06": 0.028}}, "structure_in_r²SCAN": {"conventional_cell": {"lengths_A": [4.7117, 4.7117, 4.7117], "angles_deg": [90.0, 90.0, 90.0]}, "primitive_vectors_A": [[0.0, 2.3558, 2.3558], [2.3558, 0.0, 2.3558], [2.3558, 2.3558, 0.0]], "fractional_sites": [["Zr", 0.0, 0.0, 0.0], ["C", 0.5, 0.5, 0.5]]}, "notes_on_the_results": {"doubts": ["The mean Hall coefficient's sign depends on the scattering: r²SCAN's for equal paths is the opposite of that for the phonons' own scattering in r²SCAN, PBEsol and RPBE, and so may be wrong."]}, "run_times": ["r²SCAN relaxation of the crystal, with a search for lower electronic states, in our DFT code (2 atoms): 13 s on 32 vCPUs (AMD EPYC).", "r²SCAN Fermi sheets at 295 K, with their orbits in a magnetic field, in our DFT code (2 atoms): 98 s on 16 vCPUs (Intel Xeon).", "r²SCAN Fermi sheets at 0 K, with their orbits in a magnetic field, in our DFT code, 2 runs (2 atoms): 7 to 10 s each on 16 vCPUs (AMD EPYC).", "PBEsol Fermi sheets at 295 K, with their orbits in a magnetic field, in our DFT code (2 atoms): 29 s on 16 vCPUs (AMD EPYC).", "LAK Fermi sheets at 295 K, with their orbits in a magnetic field, in our DFT code (2 atoms): 20 s on 16 vCPUs (AMD EPYC).", "HSE06 Fermi sheets at 295 K, with their orbits in a magnetic field, in our DFT code (2 atoms): 30 s on 16 vCPUs (AMD EPYC).", "r²SCAN with spin–orbit coupling Fermi sheets at 295 K, with their orbits in a magnetic field, in our DFT code (2 atoms): 37 s on 16 vCPUs (AMD EPYC).", "r²SCAN phonons and their Hall coefficient, in our DFT code (2 atoms): 691 s on 32 vCPUs (Intel Xeon).", "PBEsol relaxation of the crystal, with a search for lower electronic states, in our DFT code (2 atoms): 43 s on 32 vCPUs (Intel Xeon).", "PBEsol phonons and their Hall coefficient, in our DFT code (2 atoms): 303 s on 32 vCPUs (Intel Xeon).", "RPBE relaxation of the crystal, with a search for lower electronic states, in our DFT code (2 atoms): 13 s on 32 vCPUs (AMD EPYC).", "RPBE phonons and their Hall coefficient, in our DFT code (2 atoms): 505 s on 32 vCPUs (AMD EPYC)."]}